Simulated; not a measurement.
{"formula": "Hf3Ni2Pd2As4", "space_group": "Pm", "property": "plasma frequency and Fermi velocity", "method": {"name": "r²SCAN", "program": "The DFT code and BoltzTraP2 26.3.1", "known_error": "In our tests on 28 metals, its plasma frequencies missed the measured ones by 13% in the median and were mostly too high, most of all in the magnets Fe and FeSn, at 1.7 and 2.6 times the measured."}, "notes": ["BoltzTraP2 interpolated the bands from 774 irreducible k-points. The sums over the Fermi surface are at 300 K, without spin–orbit coupling. The plasma frequency is Drude's, unscreened. All electrons are taken to have one mean free path λ, which isn't calculated. Correlations that make electrons heavier are left out."], "caution": "Some of these results are doubtful; see the notes after them.", "values": {"plasma_frequency_eV": 0.99, "rms_fermi_velocity_1e5_m_per_s": 2.92, "resistivity_times_mean_free_path_1e-16_ohm_m2": 154, "lowest_plasma_frequency_eV": 0.78, "highest_plasma_frequency_eV": 1.16, "resistivity_times_mean_free_path_along_best_axis_1e-16_ohm_m2": 105, "resistivity_times_mean_free_path_along_worst_axis_1e-16_ohm_m2": 242}, "structure": {"cell": {"a": 6.506, "b": 3.825, "c": 7.513, "beta": 91.24}, "sites": [["Hf", "1a", 0, 0, 0], ["Hf", "1a", 0.4947, 0, 0.1212], ["Hf", "1b", 0.5637, 0.5, 0.4983], ["Ni", "1b", 0.187, 0.5, 0.2498], ["Ni", "1b", 0.6608, 0.5, 0.8695], ["Pd", "1a", 0.3987, 0, 0.7439], ["Pd", "1a", 0.8812, 0, 0.3825], ["As", "1a", 0.2723, 0, 0.4236], ["As", "1a", 0.7946, 0, 0.7022], ["As", "1b", 0.2745, 0.5, 0.9362], ["As", "1b", 0.7865, 0.5, 0.1749]], "relaxed_in": "r²SCAN", "starting_structure": "a calculated one from the Open Quantum Materials Database"}, "ground_state": {"method": "r²SCAN", "program": "dft", "energy_above_hull_meV_per_atom": 22, "magnetic_order": "none"}, "notes_on_the_results": {"notes": ["The plasma frequency is 1.16 eV along b, 0.98 at 24° from the normal to the bc plane and 0.78 at 16° from [10−1], with a root mean square of 0.99. On their own k-mesh, these sums have 0.074 states per eV and atom at the Fermi level.", "The resistivity times λ is 105 × 10⁻¹⁶ Ω m² along b, 171 at 20° from [101] and 242 at 11° from [10−1], with a harmonic mean of 154.", "In this method it has few carriers, whose number rests on a slight overlap of the bands, so these figures are only rough."]}, "run_times": {"this_property": ["r²SCAN single point with band energies, 5 runs (11 atoms, 240 k-points): from 26 s (bands at 110 k-points) to 1.9 min (bands at 774 k-points) on 16 vCPUs (Intel Xeon), summing to 5.6 min.", "BoltzTraP2, band interpolation and Boltzmann transport, 3 runs (11 atoms, 4 bands): from 3 s (110 irreducible k-points) to 4 s (774 irreducible k-points) on 4 vCPUs (AMD EPYC), summing to 10 s.", "Together these used 91 vCPU-minutes."]}}